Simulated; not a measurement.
{"formula": "Hf3Cu2Al3", "space_group": "Cmcm", "property": "Bader charges", "method": {"name": "r²SCAN, with Bader's analysis of the density", "program": "our DFT code", "known_error": "In our tests on over 100 crystals, our DFT code's and VASP's mean charges of an element differed by 0.01 e in the median, and by about 0.3 e at most, in perchlorates, where our DFT code's match a calculation with all the electrons."}, "notes": ["Sites are numbered by element in the order of the structure's list, and are given only where an element's atoms differ by 0.05 e or more.", "A Bader charge is not an oxidation state: in a salt it's usually smaller, and in an alloy it also counts how the atoms share the space.", "Our own script averages the atoms' charges, and gives any maximum of the density on a bond between two like atoms of a non-metal or metalloid to those atoms.", "Electrons between the atoms, as in an electride, count as an atom's unless the density has a maximum there.", "The values leave out spin–orbit coupling."], "values": {"mean_charges_e": {"Hf": 1.28, "Cu": -2.26, "Al": 0.23}, "charges_of_unlike_sites_e": {"Al1": -0.36, "Al2": 0.52}, "mean_basin_volumes_Å3": {"Hf": 16.3, "Cu": 22.0, "Al": 14.2}}, "structure": {"cell": {"a": 4.057, "b": 9.865, "c": 13.554}, "sites": [["Hf", "4c", 0, 0.1468, 0.25], ["Hf", "8f", 0, 0.426, 0.117], ["Cu", "8f", 0, 0.2874, 0.6052], ["Al", "4c", 0, 0.8588, 0.25], ["Al", "8f", 0, 0.1244, 0.0374]], "relaxed_in": "r²SCAN", "starting_structure": "a calculated one from the Alexandria database"}, "ground_state": {"method": "r²SCAN", "program": "our DFT code", "energy_above_hull_meV_per_atom": 61, "magnetic_order": "none"}, "run_times": {"this_property": ["Our DFT code, r²SCAN single point with Bader charges (16 atoms, 384 k-points): 54 s on 16 vCPUs (Intel Xeon)."]}}